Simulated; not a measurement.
{"material": "amorphous Si₆₈Ge₂₂Al₁₀ oxide", "family": "silicate glasses and oxynitrides", "design": {"base": "Si", "second": "Ge", "second_percent": 22, "third": "Al", "third_percent": 10, "fourth": null, "fourth_percent": 0, "nitrogen": 0}, "nominal_atomic_percent": {"Al": 3.39, "Ge": 7.46, "O": 66.1, "Si": 23.05}, "method": "The learned potential PET-MAD-S 1.6 cooled 6 melts of about 100 atoms (starting temperature 4000 to 4500 K) at 88 to 98 K/ps, with its pressure corrected to DFT's, to 45% of their starting temperature, and then to 300 K in a few ps. r²SCAN+rVV10 then relaxed each glass's atoms and volume at 0 K. Springs kept the hot anions from pairing. So fast a quench leaves more disorder than a real glass has, and the composition may really crystallise or unmix. VASP then calculated the cells in r²SCAN+rVV10 at one k-point, without spin. A cell counts as relaxed if no force is over 0.15 eV/Å. A learned potential proposes how the ions follow a strain or a field, and directions in which it slides are pinned. That can leave one cell's modulus a fifth too high. The moduli are Voigt's averages, an upper bound. Neighbours are counted within 1.32 times the cation's usual distance to its three nearest anions, and their means are over the cations. The mean bond length averages each kind of bond's median. The formation energy is from the elements' crystals and molecules, whose runs had their own cutoff and k-meshes, with no correction. The electrons' responses are plain r²SCAN's. The spectrum is of independent electrons on a finer mesh, with the empty bands raised by HSE06's shift. Tauc's line is fitted where α is 30,000 to 200,000 per cm, and no gap is given where it ends well below the cells' lowest transitions. The index is at 633 nm, from ε∞ in a finite field, with that spectrum's dispersion.", "check_against_measurements": {"summary": "Against measurements on dense films and bulk glasses of oxides and oxynitrides, this method's mean error, and its root-mean-square error in a change, were: density 1% low and 5% (45 cases); Young's modulus 18% low and 21% (29 cases); index 1% high and 3% (34 cases); dielectric constant κ 3% low and 37% (76 cases); Tauc gap 13% low and 23% (31 cases, and 1 with no value). Over amorphous materials of all sorts, they were 1% high and 2% for 50 bond lengths, and 1% high and 13% for 53 coordination numbers. No formation energy or thermal conductivity was compared.", "properties": {"density": {"bar": "met", "least_change_taken_as_resolved": "12%"}, "Young's modulus": {"bar": "missed, with an error in a change of 21% (23% among films), against a bar of 11% and 64% for predicting no change", "least_change_taken_as_resolved": "26%"}, "refractive index": {"bar": "missed, with an error in a change of 4.1% among films, against a bar of 3.5% and 19% for predicting no change", "least_change_taken_as_resolved": "7%"}, "dielectric constant κ": {"bar": "missed, with an error in a change of 37% (45% among films), against a bar of 15% and 90% for predicting no change", "least_change_taken_as_resolved": "57%"}, "Tauc gap": {"bar": "missed, with an error in a change of 23%, against a bar of 9% and 39% for predicting no change", "least_change_taken_as_resolved": "26%"}, "mean bond length": {"bar": "missed, with an error in a change of 2.7% among films, against a bar of 2% and 22% for predicting no change", "least_change_taken_as_resolved": "4%"}, "mean coordination number": {"bar": "missed, with an error in a change of 13% (15% among films), against a bar of 10% and 69% for predicting no change", "least_change_taken_as_resolved": "17%"}}}, "density_g_per_cm3": {"mean": 2.631, "standard_error": 0.068, "cells": 5}, "youngs_modulus_gpa": {"mean": 68.606, "standard_error": 4.274, "cells": 5}, "refractive_index": {"mean": 1.528, "standard_error": 0.022, "cells": 3}, "static_dielectric_constant": {"mean": 4.612, "standard_error": 0.272, "cells": 3}, "tauc_gap_ev": {"mean": 5.418, "standard_error": 0.162, "cells": 3}, "mean_coordination": {"mean": 4.0, "standard_error": 0.016, "cells": 5}, "mean_bond_length_angstrom": {"mean": 1.661, "standard_error": 0.002, "cells": 5}, "formation_energy_ev_per_atom": {"mean": -2.675, "standard_error": 0.016, "cells": 5}, "reuss_lower_bound_on_youngs_modulus_gpa": 63.591, "neighbours": {"Al": {"O": {"number": 3.938, "median_distance_angstrom": 1.737}}, "Ge": {"O": {"number": 4.026, "median_distance_angstrom": 1.748}}, "O": {"Al": {"number": 0.191, "median_distance_angstrom": 1.737}, "Ge": {"number": 0.464, "median_distance_angstrom": 1.748}, "Si": {"number": 1.394, "median_distance_angstrom": 1.622}}, "Si": {"O": {"number": 4.0, "median_distance_angstrom": 1.622}}}, "spectrum": {"note": "Near and below the gap it includes the defect states that so fast a quench leaves.", "photon_energy_ev": [4.4, 4.9, 5.4, 5.9, 6.4, 6.9, 7.4, 7.9, 8.4], "epsilon_2": [0.001, 0.01, 0.02, 0.036, 0.081, 0.207, 0.356, 0.498, 0.628]}, "notes_on_the_results": {"remarks": ["Cell 1 gave no relaxation. The relaxation stalled.", "HSE06's highest filled and lowest empty levels at Γ, which may be a defect's, lie 4.19, 5.21, 5.52 eV apart in the cells. It puts the six levels on each side of the gap 1.31 eV further apart, on average, than r²SCAN does.", "Tauc's line is fitted to the cells' mean r²SCAN spectrum of independent electrons, raised by that much, where α is 30,000 to 200,000 cm⁻¹. α first reaches 10,000 cm⁻¹ at 6.30 eV and 100,000 cm⁻¹ at 7.75 eV.", "The cells' own indices are 1.497, 1.570, 1.516, and those cells' mean density is 2.677 g/cm³."]}, "run_times": ["melt and quench on the learned potential PET-MAD-S 1.6 (with VASP's single points, to correct its pressure), 6 runs (98 to 103 atoms): 6,297 to 9,189 s each on 4 vCPUs (AMD EPYC).", "r²SCAN+rVV10 relaxation in VASP, 6 runs (98 to 103 atoms): 669 to 36,775 s each on 16 vCPUs (AMD EPYC, Intel Xeon).", "r²SCAN response to a field in VASP, 3 runs (98 to 100 atoms): 732 to 1,142 s each on 16 vCPUs (AMD EPYC, Intel Xeon).", "r²SCAN response to a field in VASP (again, by damped steps, as the Born charges had missed their sum rule), 2 runs (98 to 100 atoms): 2,256 to 2,468 s each on 16 vCPUs (AMD EPYC).", "r²SCAN+rVV10 force constants in VASP, 3 runs (98 to 100 atoms): 1,102 to 1,390 s each on 16 vCPUs (AMD EPYC).", "r²SCAN+rVV10 elastic constants in VASP, 5 runs (98 to 103 atoms): 1,553 to 3,654 s each on 16 vCPUs (AMD EPYC, Intel Xeon).", "HSE06 levels in VASP, 3 runs (98 to 100 atoms): 218 to 270 s each on 16 vCPUs (AMD EPYC).", "r²SCAN optical spectrum in VASP, 3 runs (98 to 100 atoms): 310 to 752 s each on 16 vCPUs (AMD EPYC)."]}